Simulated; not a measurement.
{"formula": "ScZrMnSi2", "space_group": "C2/m", "property": "altermagnetism and spin splitting", "method": {"name": "r²SCAN", "program": "dft", "known_error": "Its classing of a given order agreed with a second analysis for all 137 antiferromagnets in our tests, so it is as sure as the calculated order and structure."}, "notes": ["These values belong to the calculated collinear order, which may well not be the real one, and another order would have others.", "In the calculated order, spins are opposed in all of the Mn–Mn pairs at 3.04 Å and in none at 3.93 Å. The real crystal's pattern can be another.", "The remaining notes are on the crystal's structure and ground state.", "r²SCAN can give a metal moments that are too large, or that the real one lacks, and can choose the wrong order."], "structure": {"cell": {"a": 10.169, "b": 3.93, "c": 9.555, "beta": 118.01}, "sites": [["Sc", "4i", 0.0093, 0, 0.1787], ["Zr", "4i", 0.1883, 0, 0.6063], ["Mn", "4i", 0.2793, 0, 0.1327], ["Si", "4i", 0.3666, 0, 0.9347], ["Si", "4i", 0.4816, 0, 0.6169]], "relaxed_in": "r²SCAN", "starting_structure": "a calculated one from the Open Quantum Materials Database"}, "values": {"is_altermagnet": false, "largest_spin_moment_within_a_sphere_μB": 2.98}, "ground_state": {"method": "r²SCAN", "program": "dft", "energy_above_hull_meV_per_atom": 20, "magnetic_order": "antiferromagnetic"}, "notes_on_the_results": {"notes": ["It isn't an altermagnet, since an inversion takes one spin's atoms to the other's, which makes the two spins' bands the same at every k-point. None of the orders that were searched is one."]}}